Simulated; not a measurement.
{"property": "capture of carriers at a defect's level", "host": "monoclinic HfO₂", "formula": "HfO2", "space_group": "P2_1/c", "defect": "S on a site of O", "symbol": "S_O", "level": "(0/-1)", "lies_on": "site 2 of O's 2 kinds (3 Hf at a mean 2.08 Å in the crystal)", "series": ["Capture at the levels of S_O in monoclinic HfO₂", "Capture at the (0/-1) level of S_O in monoclinic HfO₂, alone and with a neighbouring defect", "Capture at the (0/-1) level of defects on a site of O in monoclinic HfO₂", "Capture at the (0/-1) level of S on an anion's site, in several hosts"], "method": "Every value is calculated by DFT, and not measured, in our plane-wave PAW DFT code. Each is under its method's name: the screened hybrid HSE06; DD-r²SCAN, which is r²SCAN with a share of 1/ε∞ = 0.22 of unscreened exact exchange; the middle-range hybrid HISS; or plain r²SCAN, whose gap is too narrow. The cell has 144 sites, on r²SCAN's lattice, with one mean-value k-point and smooth cutoffs centred on 510 eV (HSE06 and HISS) and 540 eV (DD-r²SCAN and r²SCAN). Each charge's start came from a search of many sites, shapes and spins in r²SCAN and HSE06, on an earlier build. HSE06 relaxed those starts. To find two states that a downhill path joins, one charge's structure is then given the other charge and relaxed. Each method relaxed both states at those spins, and followed each along the line through the minima, with closed shells kept unpolarised. Lower electronic states were searched for at both minima's structures, and not at the other points. The points take a looser SCF tolerance than the default, which moved a test's energy by under 0.2 meV. Where the carrier leaves its orbital on the defect, the difference of the two curves is extended as a straight line. Levels have Kumagai and Oba's correction (Phys. Rev. B 89, 195205), and count from that method's own band edges. The ions beyond the cell are added, as a second vibration that a point charge displaces, to the relaxation energies, Huang–Rhys factors, light, barriers and cross-sections. Cross-sections follow Alkauskas, Yan and Van de Walle (Phys. Rev. B 90, 075202), on each method's anharmonic curves. All take HSE06's electron–phonon coupling with the bands within 26 meV of the edge, uncorrected for the cell's charge, and a point charge's Sommerfeld factor at HSE06's harmonic mean mass. That analysis is by our own code. There is no spin–orbit coupling, dispersion term, vibrational entropy or narrowing of the gap by vibrations.", "lab_check": {"result": "This kind missed most of the marks that were set before it was compared with measurements. Only its levels passed. The figures are HSE06's, mostly for Si, Ge and GaN, and no gate oxide or silicon nitride was checked.", "levels": "Passed in HSE06 and DD-r²SCAN, and missed in the other two. 55 of 57 were found, and missed by 0.13 eV on average (10% of the gap), and by up to 0.67. DD-r²SCAN's missed by 0.13, HISS's by 0.18 and r²SCAN's by 0.28. Differences within a host missed by 0.14 eV, which is 90% of their mean size, though those over 0.2 eV had the right sign in 93% of pairs. The only three in oxides (Ga₂O₃ and ZnO) were all about 0.4 eV too shallow (34 to 71% of their depth). HSE06's gaps of GaN and AlN are 8% too narrow, and the other hybrids' 5 to 16% too wide. Oxides' gaps may be further off.", "relaxation_energies": "Missed. 20 were too large by 0.17 eV on average (53% of the measured mean), as an offset and not a factor, and the other hybrids' were larger still. In GaN about 0.07 eV of that comes from how the measured ones are defined. Changes within a host were good to 28%, and those over 0.1 eV had the right sign in 96% of pairs. Ten phonon energies were 37% too low, largely as they leave out the ions beyond the cell.", "light": "Missed. All 16 energies were too low, by 0.45 eV on average (17%; DD-r²SCAN's missed by 12% and HISS's by 11%) and by up to 1.3 in ZnO, though changes over 0.2 eV within a host all had the right sign. Ten widths in GaN were within 11% on average, but their order was unreliable.", "cross_sections": "Missed badly. 30 of 44 got a value. The 16 that release under three times their relaxation energy were off by a median factor of 10, and by up to 10⁵. The other 14 were off by a median factor of about 6,000, and by up to 10¹⁰ or more, nearly all too low, as were all 7 at attractive centres.", "barriers": "Missed. The cross-sections' own had a value for only 11, which missed by 0.02 eV on average, or as much as their size. Of the 16 classical barriers on the curves, 8 were under 0.1 eV, and the rest were 0.12 to 2.3 eV. So a high barrier or a small cross-section here doesn't show that the real capture is slow."}, "known_error": "A random sample, of 69 levels of 25 defects, was repeated in HSE06 in a cell about twice as large, at one k-point. In gaps over 2 eV the levels moved by 0.3% of the gap on average, the relaxation energies by 1.5% of their mean and the barriers by 5% of theirs. In narrower gaps those were 1.3%, 7% and 27%, the last mostly in a few cases. Cross-sections typically moved under twofold, but at worst by over 10⁵ (in Ge). By the later, fuller set of those repeats, about one in nine distances between the minima, and one in seven Huang–Rhys factors, moved by 10% or more. Searching 26 crossings in all coordinates changed their barriers by about 20% of their mean, and lowered 5 by over 0.1 eV. In a small cell, VASP's HSE06 repeated 172 sums of the two relaxation energies to 0.3% of their mean in the wider gaps, and to 0.5% in the narrower. In one more it ended in another electronic state, and was 55% higher. A barrier that rests on an extended curve is rough. Searching 61 defects again, with three times the random moves, found a lower state at 7 of their 183 stable charges (4%).", "definitions": "Q is the mass-weighted distance along the straight line from the higher charge's minimum (x = 0) to the lower's (x = 1). A charge's relaxation energy is its energy at the other's structure above its own minimum. Its phonon energy is from the cell's curvature along Q about that minimum, and its Huang–Rhys factor counts the phonons in its relaxation. A barrier on the curves is the least classical energy at which the two states meet, with the carrier at its band's edge. Tunnelling or a crossing off the line can make a real activation energy far lower, and a repulsive centre's field adds to it. Marcus's is (released − λ)²/4λ, for the mean relaxation energy λ, where the two are within twofold. A capture is inverted if it releases more than the final charge's relaxation energy. Light's energies are vertical ones, between the level and that band's edge. They're given where they lie in the gap and both charges keep the carrier on the defect, and don't show that it glows. A width is at half height, for a Gaussian. It takes one vibration along the line for all those in the cell, and so is narrower than they would give wherever soft and stiff ones both take part. A cross-section is for direct capture by many phonons alone, into one final structure, and is the coefficient over √(3kT/m), with the density-of-states mass. It leaves out capture through excited or hydrogen-like states, other vibrations, Auger capture and light, so a real one can be far larger. The carrier is taken to be in its band, though many oxides trap holes by themselves. A host's atom between the sites, with an empty site beside it, has sometimes just swung aside by about 1 Å, with its bonds whole. A small v is a vacancy.", "notes_with_values_in_HSE06_unless_they_name_another_method": ["In this host HSE06 traps a hole with no defect, about 0.11 eV from its band's edge. So a defect binds one only by as much as its level is deeper than that.", "Some of these results are doubtful; see the notes after them."], "band_gap_eV": {"HSE06": 5.72, "DD-r²SCAN": 6.58, "HISS": 6.58, "r²SCAN": 4.59}, "level_above_valence_band_eV": {"HSE06": 5.59, "DD-r²SCAN": 6.1, "HISS": 6.35, "r²SCAN": 4.7}, "distance_between_the_minima_u½Å": {"HSE06": 2.21, "DD-r²SCAN": 2.46, "HISS": 2.41, "r²SCAN": 1.3}, "longest_move_of_an_atom_Å": {"HSE06": 0.17, "DD-r²SCAN": 0.19, "HISS": 0.18, "r²SCAN": 0.1}, "part_of_each_relaxation_energy_from_ions_beyond_the_cell_eV": 0.28, "states": [{"charge": 0, "net_spin_μB": 0, "structure_in_HSE06": "One S lies 0.70 Å from a 3-fold site of O, with 4 Hf at 2.37 to 3.05 Å and 8 O at 2.68 to 3.01 Å. Only an atom's twelve nearest neighbours are counted, and others may be as near as the last.", "relaxation_energy_eV": {"HSE06": 0.87, "DD-r²SCAN": 0.99, "HISS": 1.0, "r²SCAN": 0.49}, "phonon_energy_meV": {"HSE06": 31, "DD-r²SCAN": 31, "HISS": 32, "r²SCAN": 32}, "Huang_Rhys_factor": {"HSE06": 22.0, "DD-r²SCAN": 26.0, "HISS": 26.0, "r²SCAN": 9.8}}, {"charge": -1, "net_spin_μB": 1, "structure_in_HSE06": "One S lies 0.67 Å from a 3-fold site of O, with 3 Hf at 2.37 to 2.52 Å and 8 O at 2.66 to 3.05 Å.", "relaxation_is_a_rough_one_from_an_extended_curve_in": "HSE06, DD-r²SCAN, HISS and r²SCAN", "relaxation_energy_eV": {"HSE06": 0.66, "DD-r²SCAN": 0.77, "HISS": 0.8, "r²SCAN": 0.41}, "phonon_energy_meV": {"HSE06": 27, "DD-r²SCAN": 27, "HISS": 28, "r²SCAN": 18}, "Huang_Rhys_factor": {"HSE06": 18.0, "DD-r²SCAN": 21.0, "HISS": 22.0, "r²SCAN": 11.0}}], "electron_capture": {"reaction": "S_O(0) + e⁻ → S_O(-1)", "centre": "neutral", "energy_released_eV": {"HSE06": 0.13, "DD-r²SCAN": 0.48, "HISS": 0.23, "r²SCAN": -0.11}, "barrier_rests_on_an_extended_curve_in": "HSE06, DD-r²SCAN, HISS and r²SCAN", "barrier_on_the_curves_eV": {"DD-r²SCAN": 0.03}, "Marcus's_barrier_eV": {"HSE06": 0.13, "DD-r²SCAN": 0.05, "HISS": 0.13, "r²SCAN": 0.18}, "absorbed_light_that_frees_the_carrier_eV": {"HSE06": 1.0, "DD-r²SCAN": 1.46, "HISS": 1.23, "r²SCAN": 0.38}, "doubts_on_the_cross_section": "A value over 2.7e-14 cm² passes what s-wave scattering allows at 300 K, so it only shows that the capture is very fast.", "direct_multiphonon_cross_section_at_300_K_cm²": {"HSE06": 2.7e-15, "DD-r²SCAN": 7.8e-14, "HISS": 3.4e-15, "r²SCAN": 5.6e-17}, "its_range_among_the_hybrids_in_decades": 1.5, "in_HSE06": {"coupling_eV_per_u½Å": 0.12, "coupling_taken_at": "S_O(-1)", "Sommerfeld_factor_at_300_K": 1.0, "coefficient_at_300_K_cm³_per_s": 2.6e-08, "cross_section_cm²": {"150 K": 8.5e-16, "450 K": 5.2e-15}, "its_activation_energy_near_300_K_eV": 0.05}}, "hole_capture": {"reaction": "S_O(-1) + h⁺ → S_O(0)", "centre": "attractive", "energy_released_eV": {"HSE06": 5.59, "DD-r²SCAN": 6.1, "HISS": 6.35, "r²SCAN": 4.7}, "barrier_rests_on_an_extended_curve_in": "r²SCAN", "barrier_on_the_curves_eV": {"HSE06": "over 2.5", "DD-r²SCAN": "over 2.5", "HISS": "over 2.5", "r²SCAN": "over 2.5"}, "Marcus's_barrier_eV": {"HSE06": "over 2.5", "DD-r²SCAN": "over 2.5", "HISS": "over 2.5", "r²SCAN": "over 2.5"}, "emitted_light_eV": {"HSE06": 4.72, "DD-r²SCAN": 5.12, "HISS": 5.35, "r²SCAN": 4.21}, "its_width_at_0_K_eV": {"HSE06": 0.5, "DD-r²SCAN": 0.52, "HISS": 0.53, "r²SCAN": 0.44}, "doubts_on_the_cross_section": "In HSE06 the capture releases over three times its relaxation energy, where one vibration gives far too little, and other routes usually take over. An attractive centre often captures much faster through its hydrogen-like states.", "direct_multiphonon_cross_section_at_300_K_cm²": {"HSE06": "under 1e-24", "DD-r²SCAN": "under 1e-24", "HISS": "under 1e-24", "r²SCAN": "under 1e-24"}, "in_HSE06": {"coupling_eV_per_u½Å": 0.0079, "coupling_taken_at": "S_O(-1)", "Sommerfeld_factor_at_300_K": 15.0}}, "agreement_between_methods": {"the_level_lies": {"in the gap's upper half": "HSE06, DD-r²SCAN and HISS", "outside the gap": "r²SCAN"}, "the_lower_barrier_on_the_curves_is": {"the electron's": "HSE06, DD-r²SCAN, HISS and r²SCAN"}, "the_electron's_capture_is": {"not inverted": "HSE06, DD-r²SCAN, HISS and r²SCAN"}, "the_hole's_capture_is": {"inverted": "HSE06, DD-r²SCAN, HISS and r²SCAN"}, "range_of_λ_among_the_hybrids_as_percent_of_its_mean": 16}, "atoms_in_HSE06": {"orbital_that_takes_the_carrier": "By Löwdin's projections at x = 0.5 and one k-point, which can make like atoms differ, it has 33% on Hf2 (mostly d), 15% on Hf6 (mostly d) and 6% on Hf5 (mostly d), and 12% on the half of the atoms that is furthest from the defect.", "bonds_and_near_distances_that_change_most_Å_from_0_to_-1": ["Hf2–Hf6 3.28 → 3.13", "O6–Hf5 2.252 → 2.127", "Hf2–O4 2.143 → 2.237", "Hf2–O5 2.194 → 2.262", "Hf2–O6 2.083 → 2.147", "Hf4–O1 2.071 → 2.018", "Hf6–O7 2.009 → 2.056"], "columns": "atom | place at x = 0, in Å from the defect's middle | move to x = 1, in Å | moments at x = 0 and 1, in μB | Bader charges likewise", "nearest_atoms": ["S1 | 0.00 0.00 0.00 | 0.05 0.01 -0.01 | 0.00 0.02 | -1.17 -1.18", "Hf1 | -1.06 2.10 0.26 | 0.01 -0.01 -0.01 | 0.00 0.00 | 2.67 2.66", "Hf2 | 2.22 -0.82 -0.24 | 0.03 -0.09 -0.04 | 0.00 0.35 | 2.67 2.41", "Hf3 | -0.48 -0.33 -2.47 | 0.02 0.00 0.01 | 0.00 0.01 | 2.70 2.69", "O1 | 1.01 -2.45 0.36 | -0.07 0.00 0.06 | 0.00 0.03 | -1.35 -1.35", "O2 | -2.05 0.89 -1.48 | 0.01 -0.01 0.00 | 0.00 0.00 | -1.41 -1.41", "O3 | -0.34 1.49 2.29 | 0.00 0.00 0.00 | 0.00 0.00 | -1.36 -1.36", "O4 | 2.68 0.73 1.16 | 0.02 0.00 0.01 | 0.00 0.01 | -1.40 -1.41", "Hf4 | -0.87 -3.31 0.16 | -0.01 0.00 0.02 | 0.00 0.03 | 2.77 2.75", "O5 | 3.07 0.80 -1.45 | 0.01 0.03 -0.01 | 0.00 0.01 | -1.41 -1.41", "O6 | 3.66 -1.91 -1.28 | 0.14 0.02 -0.10 | 0.00 0.05 | -1.40 -1.44", "Hf5 | 4.66 -0.27 -2.47 | -0.01 0.01 0.00 | 0.00 0.04 | 2.76 2.74", "Hf6 | 4.25 -3.36 0.18 | -0.06 0.05 -0.01 | 0.00 0.19 | 2.76 2.64", "O7 | 5.39 -4.85 -0.55 | -0.02 0.01 0.00 | 0.00 0.00 | -1.36 -1.36"]}, "curves_in_HSE06": {"columns": "x | Q in u½Å | the cell's energy in eV above its own minimum, of S_O(0) | of S_O(-1). Brackets mark a point that the curve leaves out, as one charge's electrons are changing their state there or before it, and a dash one that wasn't obtained.", "points": ["-2.13 | -4.71 | 2.603 | (2.752)", "-1.56 | -3.45 | 1.400 | (1.581)", "-1.02 | -2.26 | 0.599 | (0.805)", "-0.49 | -1.09 | 0.139 | (0.361)", "0.00 | 0.00 | 0.000 | (0.204)", "0.25 | 0.55 | 0.036 | (0.157)", "0.50 | 1.10 | 0.145 | 0.086", "0.75 | 1.66 | 0.327 | 0.024", "1.00 | 2.21 | 0.582 | 0.000", "1.62 | 3.58 | 1.531 | 0.181", "2.11 | 4.66 | 2.601 | 0.620", "2.63 | 5.81 | 4.047 | 1.412", "3.17 | 7.00 | 5.871 | 2.608"]}, "host_crystal": {"primitive_cell_Å": ["5.1136 0.0000 -0.0068", "0.0000 5.1816 0.0000", "-0.8647 0.0000 5.2237"], "supercell_matrix": [[-1, 2, -1], [1, 2, 1], [2, -1, -1]], "nearest_image_Å": 12.4, "means_over_directions_in_r²SCAN": {"optical_permittivity": 4.55, "static_permittivity": 17.6, "mean_longitudinal_optical_phonon_meV": 83}, "masses_of_one_band_and_valley_in_HSE06": {"electron": {"density_of_states": 1.6, "harmonic_mean": 1.3}, "hole": {"density_of_states": 3.1, "harmonic_mean": 2.7}}}, "notes_on_the_results": {"notes_with_values_in_HSE06_unless_they_name_another_method": ["In r²SCAN the level lies outside the gap, so one of the two charges would give up its carrier to a band."]}, "run_times": ["HSE06 relaxation and search for lower electronic states in our DFT code, 3 runs (144 atoms): 28 to 49 s each on one H200.", "HSE06 in our DFT code: both charges' relaxations, the points of both curves, and the searches for lower electronic states (144 atoms): 230 s on one H200.", "HSE06 relaxation of the perfect supercell, and band edges in the primitive cell, in our DFT code (144 atoms): 19 s on one H200.", "HSE06 electron–phonon couplings with the band edges in our DFT code (144 atoms): 105 s on one H200.", "DD-r²SCAN in our DFT code: both charges' relaxations, the points of both curves, and the searches for lower electronic states (144 atoms): 324 s on one H200.", "DD-r²SCAN relaxation of the perfect supercell, and band edges in the primitive cell, in our DFT code (144 atoms): 17 s on one H200.", "HISS in our DFT code: both charges' relaxations, the points of both curves, and the searches for lower electronic states (144 atoms): 312 s on one H200.", "HISS relaxation of the perfect supercell, and band edges in the primitive cell, in our DFT code (144 atoms): 49 s on one H200.", "r²SCAN in our DFT code: both charges' relaxations, the points of both curves, and the searches for lower electronic states (144 atoms): 925 s on 32 vCPUs (Intel Xeon).", "r²SCAN relaxation of the perfect supercell, and band edges in the primitive cell, in our DFT code (144 atoms): 20 s on 32 vCPUs (AMD EPYC)."]}